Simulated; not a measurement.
{"formula": "SrCa4O5", "space_group": "C2/m", "property": "spin–orbit splittings at the band edges", "method": {"name": "r²SCAN with spin–orbit coupling", "program": "dft", "known_error": "In our tests on 11 semiconductors with no atom heavier than tellurium, r²SCAN's split-off energies were typically 5% under the measured ones (in Carrier and Wei, arXiv:cond-mat/0403409), while its gaps are usually too narrow, and its spin splittings have had only one test against measurement (Sakano et al., arXiv:1205.3005)."}, "notes": ["The bands, and so the gap, were made self-consistent with spin–orbit coupling, with no atom moved.", "The crystal has an inversion, which with time reversal keeps every level twofold, so no band's spins are split.", "Coordinates of k are in the reciprocal axes of the conventional cell.", "The remaining notes are on the crystal's structure and ground state.", "The gap in r²SCAN is typically 20 to 30% too narrow, by our tests."], "structure": {"cell": {"a": 11.429, "b": 3.44, "c": 8.452, "beta": 119.5}, "sites": [["Sr", "2a", 0, 0, 0], ["Ca", "4i", 0.1979, 0, 0.7962], ["Ca", "4i", 0.399, 0, 0.5953], ["O", "2c", 0, 0, 0.5], ["O", "4i", 0.2039, 0, 0.3082], ["O", "4i", 0.3951, 0, 0.1074]], "relaxed_in": "r²SCAN", "starting_structure": "a calculated one from the Alexandria database"}, "values": {"r²SCAN_gap_without_the_coupling_eV": 4.08, "r²SCAN_gap_with_the_coupling_eV": 4.07, "valence_top_at": "Γ", "conduction_bottom_at": "zone-boundary point k = (1, 0, 0)", "valence_spin_splitting_meV": 0, "valence_spin_splitting_coefficient_α_eV_Å": 0, "conduction_spin_splitting_meV": 0, "conduction_spin_splitting_coefficient_α_eV_Å": 0}, "ground_state": {"method": "r²SCAN", "program": "dft", "energy_above_hull_meV_per_atom": 20, "magnetic_order": "none"}, "notes_on_the_results": {"notes": ["Without the coupling, the valence edge at Γ has three levels within 7.2 meV. With it, the second pair of levels there lies 4.7 meV lower than the first, and the third 48 meV lower. The closest fit to one threefold level has a split-off energy of 45 meV. That doesn't count as a value, since unrelated levels can fit so small an energy by chance.", "Without the coupling, the conduction edge isn't a threefold level that lies clear of the other bands, so it gets no split-off energy."]}, "run_times": {"this_property": ["r²SCAN+SOC single point with band energies (10 atoms, 81 k-points, with a search for the band edges): 86 s on 16 vCPUs (AMD EPYC)."]}}